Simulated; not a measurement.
{"formula": "RhIrZnGe", "space_group": "F-43m", "property": "Mössbauer parameters", "of": {"nucleus": "193Ir"}, "method": {"name": "r²SCAN", "program": "dft", "known_error": "In our tests its isomer shifts missed 7 measured ones by 0.12 mm/s on average, of a range of 2.5, but none was in an alloy."}, "notes": ["The parameters are for atoms at rest. They are calculated with harder PAW data than usual. Velocities are for the γ ray of 73 keV.", "The isomer shift is against Ir metal, from the density at the nucleus by a straight line that is fitted to the measured shifts of 7 sites. So few sites make the known error itself unsure, and five of them are complex ions, which we calculated in salts of our own choice.", "The values leave out spin–orbit coupling."], "structure": {"cell": {"a": 6.019}, "sites": [["Rh", "4a", 0, 0, 0], ["Ir", "4b", 0.5, 0.5, 0.5], ["Zn", "4c", 0.25, 0.25, 0.25], ["Ge", "4d", 0.75, 0.75, 0.75]], "relaxed_in": "r²SCAN", "starting_structure": "a calculated one from the Alexandria database"}, "values": {"sites": {"Ir": {"isomer_shift_mm_per_s": -1.18, "quadrupole_splitting_mm_per_s": 0}}}, "ground_state": {"method": "r²SCAN", "program": "dft", "energy_above_hull_meV_per_atom": 74, "magnetic_order": "none"}, "notes_on_the_results": {"notes": ["By Löwdin's projections, Ir's d orbitals hold 8.31 electrons. These counts move charge from anions to cations, so they compare only between sites with like neighbours, and to about 0.03 electron."]}, "run_times": {"this_property": ["r²SCAN single point with electric field gradients, 2 runs (4 atoms, 800 eV cutoff): 60 s (19×19×19 k-mesh) and 2.2 min (26×26×26 k-mesh) on 4 vCPUs (AMD EPYC).", "r²SCAN single point (4 atoms, 16×16×16 k-mesh): 18 s on 4 vCPUs (AMD EPYC).", "Together these used 14 vCPU-minutes."]}}